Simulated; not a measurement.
{"formula": "CsBi3Se5", "space_group": "Pnma", "property": "the band gap in LAK, TASK, mTASK or HLE17, semilocal stand-ins for a hybrid", "method": {"name": "a meta-GGA made for gaps, starting from the crystal as relaxed in r²SCAN+rVV10", "program": "VASP 6.6.1", "settings": {"functional": "LAK"}, "run_in": "LAK", "in_general": "Each meta-GGA is self-consistent on the ground state's structure and magnetic order, without spin–orbit coupling. Against measured gaps, our mean signed errors for s–p semiconductors and for insulators over 4.5 eV were: TASK +0.1 and −0.5 eV, mTASK +0.4 and +0.5, LAK −0.2 and −2.4, HLE17 −0.3 and −1.7, and r²SCAN −0.6 and −2.5. All were low for oxides with empty d shells, and TASK averaged −0.7 in oxides and fluorides. VASP gives the levels, and our own scripts find the band edges. Any check in GPAW calls Libxc through a wrapper of our own for LAK and HLE17, and makes some of its PAW files afresh."}, "values": {"band_gap_in_LAK_in_eV": 1.53, "excess_of_the_least_direct_gap_over_the_band_gap_in_LAK_in_eV": 0.12}, "structure": {"cell": {"a": 22.584, "b": 4.148, "c": 12.421}, "sites": [["Cs", "4c", 0.2124, 0.25, 0.0108], ["Bi", "4c", 0.0252, 0.25, 0.1369], ["Bi", "4c", 0.1237, 0.25, 0.6968], ["Bi", "4c", 0.4254, 0.25, 0.9078], ["Se", "4c", 0.0623, 0.25, 0.9151], ["Se", "4c", 0.1558, 0.25, 0.4733], ["Se", "4c", 0.3004, 0.25, 0.2541], ["Se", "4c", 0.387, 0.25, 0.695], ["Se", "4c", 0.4805, 0.25, 0.1392]], "relaxed_in": "r²SCAN+rVV10", "starting_structure": "a measured one from the Crystallography Open Database"}, "notes_on_the_results": {"notes": ["Band gap in LAK, by VASP, on the structure that r²SCAN+rVV10 gave: 1.53 eV, indirect, from a point near k = (0, 0.17, 0.22) to the zone-boundary point k = (0, 0, 0.5). At their nearest, the two edges' k-points lie 0.29 Å⁻¹ apart. The least direct gap is 1.65 eV, at the zone-boundary point k = (0.5, 0, 0.5). Here k is in the reciprocal axes of the conventional cell.", "Band gap in r²SCAN+rVV10 itself, by our DFT code in the ground state: 1.25 eV, indirect, from a point near k = (0, 0.17, 0.24) to the zone-boundary point k = (0, 0, 0.5)."]}, "run_times": {"this_calculation": ["VASP, LAK ground state and band-edge search (36 atoms, 10 k-points): 2.8 h on 16 vCPUs (AMD EPYC)."]}}